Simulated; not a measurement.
{"formula": "BaI2", "space_group": "P-62m", "property": "orbital make-up of the electronic states", "method": {"name": "r²SCAN+rVV10, with Löwdin's projections of the states", "program": "our DFT code", "known_error": "In our tests on 61 crystals, our DFT code and VASP agreed within 0.05 eV on a centre and 1 point on a share nine times in ten, but another choice of orbitals often changes a share by 10 to 60% of itself, and typically moves a centre by 0.1 eV, or by 0.3 for an early metal's d and 0.7 for a metal's p."}, "notes": ["Our DFT code projects the states on free atoms' orbitals, made orthogonal by Löwdin's method, and our own script averages over energy, so counts and shares are approximate.", "A shell's centre is the mean energy of the middle 80% of its filled states, over all its element's atoms, and its marks are the means around their 10% and 90% points. Its count includes its share of the bonds, so a formally empty shell has one too.", "Energies are from the valence-band top, and states are counted down to −17 eV. A shell may have gaps between its marks, so its centre is a mean and needn't be a level. Weight in a distant band can pull a mark far out, and the centre too.", "The shares of the highest filled and the lowest empty state are means over any states that are degenerate with them. Those within 0.3 eV can differ, since a flatter band nearby can outweigh that state.", "The rest of the states lies in shells that aren't named, such as most elements' outer s, or in no orbital, as between the atoms. Most metals' empty p shells aren't projected on, so their neighbours' counts and shares take in part of that weight.", "The empty d shell of Ba is projected on for the shares, and not for the counts.", "The d shell of Ba is wide enough to take in part of the neighbours' states, so its weight in the filled states can be too high.", "These states are calculated without spin–orbit coupling, which would split Ba 5p and I 5p.", "The remaining notes are on the crystal's structure and ground state.", "The gap of a halide in r²SCAN+rVV10 is typically 25 to 35% too narrow, by our tests.", "With spin–orbit coupling a gap in r²SCAN+rVV10 is usually too narrow, so it needn't be nearer the real one than the gap without."], "values": {"filled_shells": {"Ba 5p": {"electrons_per_atom": 6.0, "centre_eV": -12.33, "lower_mark_eV": -12.7, "upper_mark_eV": -11.4}, "I 5p": {"electrons_per_atom": 5.7, "centre_eV": -1.27, "lower_mark_eV": -2.4, "upper_mark_eV": -0.3}}, "shares_within_0.3_eV_of_the_valence_band_top_percent": {"I 5p": 95, "Ba 5d": 4, "the rest": 1}, "shares_within_0.3_eV_of_the_conduction_band_bottom_percent": {"Ba 5d": 83, "I 5p": 2, "the rest": 15}, "shares_of_the_highest_filled_state_percent": {"I 5p": 99, "the rest": 1}, "shares_of_the_lowest_empty_state_percent": {"Ba 5d": 83, "I 5p": 1, "the rest": 16}}, "structure": {"cell": {"a": 9.151, "c": 5.142}, "sites": [["Ba", "1a", 0, 0, 0], ["Ba", "2d", "1/3", "2/3", 0.5], ["I", "3f", 0.4072, 0, 0], ["I", "3g", 0.7431, 0, 0.5]], "relaxed_in": "r²SCAN+rVV10", "starting_structure": "a calculated one from the Materials Project"}, "ground_state": {"method": "r²SCAN+rVV10", "program": "our DFT code", "energy_above_hull_meV_per_atom": 0, "magnetic_order": "none"}, "notes_on_the_results": {"notes": ["The highest energy at which Ba 5p holds most of the states is −11.95 eV, and the next band begins 0.10 eV above that."]}, "run_times": {"this_property": ["Our DFT code, r²SCAN+rVV10 single point with density of states, 2 runs (9 atoms, 80 k-points, 539-point k-mesh for the density of states): 22 to 28 s each on 16 vCPUs (AMD EPYC).", "Of these, the runs added for the analysis of the shells (methods run: r²SCAN+rVV10) used 5.9 vCPU-minutes.", "Of these, the runs added for the analysis of the band edges (methods run: r²SCAN+rVV10) used 7.5 vCPU-minutes.", "A calculation may also rest on runs that weren't added for it."]}}